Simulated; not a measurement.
{"formula": "Gd3MnI3", "space_group": "P2_1/m", "property": "altermagnetism and spin splitting", "method": {"name": "r²SCAN+rVV10", "program": "dft", "known_error": "Its classing of a given order agreed with a second analysis for all 137 antiferromagnets in our tests, so it is as sure as the calculated order and structure."}, "notes": ["These values belong to the calculated collinear order, which may well not be the real one, and another order would have others.", "The values leave out spin–orbit coupling.", "The remaining notes are on the crystal's structure and ground state.", "Without a U, r²SCAN+rVV10 can turn an insulating oxide or halide with moments into a metal.", "r²SCAN+rVV10 can give a metal moments that are too large, or that the real one lacks, and can choose the wrong order."], "caution": "The crystal's structure or ground state is in some doubt; see the notes after the results.", "structure": {"cell": {"a": 8.802, "b": 4.251, "c": 12.243, "beta": 95.32}, "sites": [["Gd", "2e", 0.0898, 0.25, 0.3198], ["Gd", "2e", 0.1648, 0.25, 0.857], ["Gd", "2e", 0.739, 0.25, 0.8949], ["Mn", "2e", 0.0293, 0.25, 0.0659], ["I", "2e", 0.1509, 0.25, 0.5993], ["I", "2e", 0.5578, 0.25, 0.1368], ["I", "2e", 0.6502, 0.25, 0.6341]], "relaxed_in": "r²SCAN+rVV10", "starting_structure": "a calculated one from the Open Quantum Materials Database"}, "values": {"is_altermagnet": false, "largest_spin_moment_within_a_sphere_μB": 7.43}, "ground_state": {"method": "r²SCAN+rVV10", "program": "dft", "energy_above_hull_meV_per_atom": 0, "magnetic_order": "antiferromagnetic", "kind_of_order_is_decided_in_this_method": false}, "notes_on_the_results": {"notes": ["In the calculated order, Mn spins are parallel out to 8.50 Å, and opposed in all of the Mn–Mn pairs at 8.80 Å and in all at 8.85 Å. In the calculated order, Gd spins are parallel out to 4.25 Å, and opposed in all of the Gd2–Gd3 pairs at 5.03 Å and in none of the Gd2–Gd2 pairs at 5.20 Å. An element's sites are numbered as they come in the structure. The real crystal's pattern can be another.", "It isn't an altermagnet, since a translation takes one spin's atoms to the other's, which makes the two spins' bands the same at every k-point. None of the orders that were searched is one.", "The remaining notes are on the crystal's structure and ground state.", "The magnetic order is undecided, since the lowest states are too close to rank with confidence."]}}